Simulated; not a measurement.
{"formula": "Mg2InGa9", "space_group": "P4/mmm", "property": "relaxed structure and formation energy", "method": {"name": "r²SCAN", "program": "dft", "known_error": "On alloys and other crystals with few anions or none in our tests, it missed measured formation enthalpies by 0.05 eV per atom and volumes by 1.5% on average. Its competing phases and elements may have used any of our builds. Put on one zero, their energies agreed within 0.13 meV per atom in nine of ten, but about one magnetic run in fifty ended in another state."}, "notes": ["A learned potential took the relaxation's first steps, and DFT finished it. No distortion of lower symmetry was looked for, except any that an order of spins or orbitals brings, so the crystal may be unstable against one.", "The hull is built from a list of measured and predicted phases of these elements, in the same method. Most of those were relaxed by a learned potential and then loosely by DFT, which in a few left the potential's cell as it was.", "The states at the Fermi level are averaged over about 0.1 eV.", "A label such as Ga1 counts that element's sites, in the structure's order.", "The formation energy is relative to hcp Mg, tetragonal In and α-Ga.", "Our list of phases has no other structure of this formula, so none was compared."], "caution": "Some of these results are doubtful; see the notes after them.", "structure": {"cell": {"a": 4.17, "c": 12.847}, "sites": [["Mg", "2g", 0, 0, 0.3399], ["In", "1a", 0, 0, 0], ["Ga", "1c", 0.5, 0.5, 0], ["Ga", "2e", 0, 0.5, 0.5], ["Ga", "2h", 0.5, 0.5, 0.3395], ["Ga", "4i", 0, 0.5, 0.1776]], "relaxed_in": "r²SCAN", "before_relaxation": {"source": "a calculated one from the Alexandria database", "space_group": "P4/mmm", "cell": {"a": 4.249, "c": 12.853}, "sites": [["Mg", "2g", 0, 0, 0.3411], ["In", "1a", 0, 0, 0], ["Ga", "1c", 0.5, 0.5, 0], ["Ga", "2e", 0, 0.5, 0.5], ["Ga", "2h", 0.5, 0.5, 0.3428], ["Ga", "4i", 0, 0.5, 0.179]]}}, "values": {"formation_energy_eV_per_atom": 0.024, "energy_above_hull_meV_per_atom": 104, "cohesive_energy_eV_per_atom": 2.59, "band_gap_eV": 0.0, "states_at_fermi_level_per_eV_per_atom": 0.34, "unenhanced_sommerfeld_coefficient_mJ_per_K2_per_mol_of_atoms": 0.8, "density_g_per_cm3": 5.88, "volume_Å3_per_atom": 18.61, "magnetic_order": "none", "dimensions_of_bonding": 3, "is_polar": false, "nearest_neighbours_Å": {"Ga–Ga": 2.93, "Mg–Ga": 2.93, "In–Ga": 2.95}, "neighbours": {"Mg": "12 Ga (4 at 2.93 and 8 at 2.95 Å) [cuboctahedron]", "In": "12 Ga (4 at 2.95 and 8 at 3.09 Å) [cuboctahedron]", "Ga1": "4 In at 2.95 Å and 8 Ga at 3.09 Å [cuboctahedron]", "Ga2": "4 Mg at 2.93 Å and 8 Ga (4 at 2.93 and 4 at 2.95 Å) [cuboctahedron]", "Ga3": "8 Ga (4 at 2.93 and 4 at 2.95 Å) and 4 Mg at 2.95 Å [cuboctahedron]", "Ga4": "8 Ga (6 at 2.95 and 2 at 3.09 Å), 2 Mg at 2.95 Å and 2 In at 3.09 Å [cuboctahedron]"}, "lowest_mixture_of_other_formulas": [{"formula": "Mg2Ga5", "space_group": "I4/mmm", "share_of_atoms": 0.583, "formation_energy_eV_per_atom": -0.137, "structure_is_from": "the Materials Project"}, {"formula": "Ga", "share_of_atoms": 0.333}, {"formula": "In", "share_of_atoms": 0.083}], "energy_above_that_mixture_meV_per_atom": 104}, "notes_on_the_results": {"notes": ["In a separate calculation of its elastic constants at 0 K, a strain lowered the structure's energy, so it came out mechanically unstable. These values are for it undistorted.", "No moments survive from a start with parallel spins."]}, "run_times": {"relaxation_and_ground_state": ["The learned potential PET-MAD, first guess at the structure, which DFT may not use (12 atoms): 15 s on 4 vCPUs (AMD EPYC).", "r²SCAN single point, 3 runs (12 atoms): from 11 s (144 k-points, light settings) to 17 s (144 k-points, spin-polarised, light settings) on 4 vCPUs (AMD EPYC), summing to 40 s.", "r²SCAN relaxation, 3 runs (12 atoms): from 9 s (243 k-points, 7 steps) to 24 s (392 k-points, 10 steps) on 16 vCPUs (AMD EPYC), summing to 44 s.", "r²SCAN single point with band energies (12 atoms, 196 k-points, bands at 121 k-points): 8 s on 16 vCPUs (AMD EPYC).", "Together these used 18 vCPU-minutes."]}}